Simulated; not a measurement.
{"formula": "KBC3F5", "space_group": "P2_1/c", "property": "effective masses", "method": {"name": "r²SCAN without spin–orbit coupling or phonons, as the bare bands' conductivity masses, averaged over each edge's carriers at 300 K", "program": "The DFT code and BoltzTraP2 26.3.1"}, "notes": ["A carrier's mass is the harmonic mean over directions.", "The distance to the next band is the least at one k-point, among the states within 0.1 eV of the edge.", "A density-of-states mass gives the effective density of states at 300 K, and can lie under the conductivity mass where a band isn't parabolic.", "Values are capped at 50 mₑ. A heavier mass is only rough, and the interpolation's noise can make it far too light.", "Coordinates of k are in the reciprocal axes of the conventional cell.", "The remaining notes are on the crystal's structure and ground state.", "The gap of a halide in r²SCAN is typically 25 to 35% too narrow, by our tests."], "caution": "Some of these results are doubtful; see the notes after them.", "values": {"electron_mass_mₑ": 7.3, "electron_masses_by_direction_mₑ": {"along a": 2.6, "along b": "over 50", "normal to the ab plane": "over 50"}, "electron_density_of_states_mass_mₑ": 9.2, "effective_density_of_conduction_states_at_300_K_per_cm3": 7e+20, "conduction_bottom_at": "near k = (0.02, 0, 0.29)", "distance_to_the_next_conduction_band_eV": 0.0, "hole_mass_mₑ": 17, "hole_masses_by_direction_mₑ": {"along a": 5.7, "normal to the ab plane": "over 50", "along b": "over 50"}, "hole_density_of_states_mass_mₑ": 13, "effective_density_of_valence_states_at_300_K_per_cm3": 1.2e+21, "valence_top_at": "zone-boundary point k = (0.5, 0, 0)", "distance_to_the_next_valence_band_eV": 0.0}, "structure": {"cell": {"a": 7.05, "b": 15.9, "c": 10.106, "beta": 117.13}, "sites": [["K", "4e", 0.1767, 0.0983, 0.4473], ["K", "4e", 0.2972, 0.7496, 0.9439], ["B", "4e", 0.288, 0.2356, 0.171], ["B", "4e", 0.393, 0.5822, 0.1801], ["C", "4e", 0.0677, 0.0611, 0.8644], ["C", "4e", 0.1109, 0.1367, 0.9407], ["C", "4e", 0.1847, 0.5085, 0.4369], ["C", "4e", 0.2687, 0.1464, 0.0858], ["C", "4e", 0.3475, 0.5004, 0.5804], ["C", "4e", 0.3985, 0.0753, 0.1573], ["F", "4e", 0.0182, 0.7012, 0.636], ["F", "4e", 0.0899, 0.5548, 0.7745], ["F", "4e", 0.0932, 0.2188, 0.6079], ["F", "4e", 0.1381, 0.584, 0.3691], ["F", "4e", 0.2413, 0.5171, 0.1543], ["F", "4e", 0.2822, 0.6587, 0.1692], ["F", "4e", 0.3378, 0.2224, 0.3217], ["F", "4e", 0.444, 0.579, 0.0598], ["F", "4e", 0.4419, 0.2098, 0.6636], ["F", "4e", 0.4513, 0.5726, 0.6417]], "relaxed_in": "r²SCAN", "starting_structure": "a measured one from the Crystallography Open Database"}, "ground_state": {"method": "r²SCAN", "program": "dft", "energy_above_hull_meV_per_atom": 348, "magnetic_order": "none"}, "notes_on_the_results": {"notes": ["Electrons, whose edge lies at a point near k = (0.02, 0, 0.29): 2.64 mₑ along a, 60 along b and 62 normal to the ab plane, with a harmonic mean of 7.28. Their density-of-states mass, with all bands and valleys, is 9.17 mₑ. At the edge's own wavevector, the next band lies 0.02 eV higher. Among the states within 0.1 eV of the edge, that vertical distance falls to zero.", "Holes, whose edge lies at the zone-boundary point k = (0.5, 0, 0): 5.71 mₑ along a, 1200 normal to the ab plane and 2700 along b, with a harmonic mean of 17.0. Their density-of-states mass, with all bands and valleys, is 13.4 mₑ. Two bands meet at the edge, to within 5 meV."], "on_the_method": {"known_error": "We have no test on bands as narrow as its electrons' and holes', whose masses depend strongly on the functional, and whose real carriers often hop as small polarons."}}, "run_times": {"this_property": ["r²SCAN single point with band energies, 5 runs (80 atoms, 12 k-points): from 24 s (bands at 1 k-point) to 4.9 min (bands at 320 k-points) on 16 vCPUs, summing to 11 min.", "BoltzTraP2, band interpolation and Boltzmann transport (80 atoms, 10 bands, 139 irreducible k-points): 3 s on 4 vCPUs (Intel Xeon).", "Together these used 3.0 vCPU-hours."]}}